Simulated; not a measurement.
{"series": "Quadrupole couplings: oxygen vacancies in amorphous In–Ga–Zn oxides with In:Ga = 1:3", "what_changes": "Zn's share of the cations, and the rate of cooling where the members' names differ in it", "about": "These values are gathered from the members' own records, and the series may have further members that aren't given here. A pair of members is compared in the methods that have both. The methods disagree on it if two put it in opposite orders, each by more than any stated margin, and it's otherwise too close to tell if one is within that margin. Signs are counted likewise. A percentage is null where the mean size is within the margin. Agreement between methods doesn't show that they're right.", "quantities": [{"quantity": "the mean over a film of the size of ¹¹⁵In's C_Q at a metal with a share of the trapped electrons at charge 0, in MHz", "methods_and_checks": ["Plane-wave PAW DFT in VASP 6.6.1, with the potentials In_d, Ga_d_GW, Zn, O and H, at 450 eV, in a periodic amorphous cell of about 72 metal atoms, made self-consistent at the one k-point (¼, ¼, ¼). Each run begins with a rough one in PBEsol, which in a charged cell gives a BRMIX warning, as it starts from neutral atoms. Every run is a single point at a structure that r²SCAN relaxed in our DFT code, in a cell that a learned potential had quenched. A defect's structure is a minimum from a search about one site. It needn't be the lowest there, nor its charge the stable one. The cell has one defect for about 100 O, and a uniform background cancels any charge. Its O are matched to the perfect film's by the least movement, which also names any vacant site, and a distance from the defect is from the nearest of that site and its H. r²SCAN and LAK are meta-GGAs, and HSE06 is a screened hybrid. A quadrupole coupling, as NMR sees it, is C_Q = eQV_zz/h, where V_zz is the largest principal value in size of the electric field gradient at the nucleus, with the atoms at rest and no spin. η is that tensor's asymmetry, from 0 to 1, and near 1 the sign of C_Q means little. Q is 2.85783 for ²H, −25.58 for ¹⁷O, 772 for ¹¹⁵In, 107 for ⁷¹Ga and 122 for ⁶⁷Zn, in mb (Pyykkö, Mol. Phys. 116, 1328, 2018), the last good to 8%. The cores are frozen, so their polarisation is left out. The atoms described are any H, any hydroxyl's O, the nearest metal to any H on metal and, where electrons are trapped, the nearby metal or pair of metals whose spheres gain most s electrons in r²SCAN. Beside an H, those must also match the metals that hold the electrons in our DFT code. If that leaves no O or no metal, the most changed one is added, which is that within 4 Å whose 1s level the defect moves most, up or down. In, Ga and Zn count as bonded to O within 2.65, 2.35 and 2.5 Å, and to H within 2.45, 2.2 and 2.25, and H to O within 1.3. Against PySCF's r²SCAN with all electrons in 11 small molecules, the gradients at In, Ga and Zn were on average 10 to 12% too small with the usual potentials, and 2 to 4% with semicore ones, which free the next s and p shells. With either they were about 4% too small at O, and 3% too large at H. In four cells of amorphous InGaZnO₄, semicore potentials raised In's by 10%, Ga's by 9% and Zn's by 4%. No value here is corrected for that. In five defects' cells with the usual potentials, a cutoff of 600 eV or four k-points moved an element's in r²SCAN by under 1% on average. No larger cell was tried, and no second code has repeated a film. Against seven measured couplings of Zn, Ga and O in crystalline oxides and hydroxides, r²SCAN's median miss was 20%, which misses our bar of 15%, LAK's 20% and HSE06's 18%. r²SCAN's were 20 to 26% too small at three Ga, 43% at the one Zn, and up to 17% too large at three O. With semicore potentials, which we tried afterwards, its median miss was 18%. We found none at In or H, or in a film. Sites with no such form, which can be most of them, give no value. Two sites that lead to one form count once, and a quantity is over those that have it in all its methods. The methods share their atoms, so they can agree on a difference that is only the sample's scatter."], "members": [{"member": "In:Ga:Zn = 1:3:2, cooled at 10 K/ps", "note": "Over 15 values, with a standard error of about 19. In 1, the form lies over another that a wider search found at its site. In 1, the form leaves a lasting rearrangement of the film.", "r²SCAN": 287.0, "LAK": 291.0, "HSE06": 305.0}, {"member": "In:Ga:Zn = 1:3:6, cooled at 10 K/ps", "note": "Over 5 values, with a standard error of about 29. In 2, the form is shallow in r²SCAN, and may ionise in a larger cell.", "r²SCAN": 267.0, "LAK": 276.0, "HSE06": 287.0}], "agreement": {"margin": 41.0, "all methods": {"on_each_member's_sign": {"agree": 2, "disagree": 0}, "on_each_pair's_order": {"agree": 0, "disagree": 0, "too_close_to_tell": 1}}, "LAK against r²SCAN": {"on_each_member's_sign": {"agree": 2, "disagree": 0}, "on_each_pair's_order": {"agree": 0, "disagree": 0, "too_close_to_tell": 1}, "mean_difference": 6.5, "mean_absolute_difference_as_percent_of_the_mean_size": 2.3, "mean_absolute_difference_in_changes_between_members_as_percent_of_their_mean_size": null}, "HSE06 against r²SCAN": {"on_each_member's_sign": {"agree": 2, "disagree": 0}, "on_each_pair's_order": {"agree": 0, "disagree": 0, "too_close_to_tell": 1}, "mean_difference": 19.0, "mean_absolute_difference_as_percent_of_the_mean_size": 6.9, "mean_absolute_difference_in_changes_between_members_as_percent_of_their_mean_size": null}}}, {"quantity": "the mean over a film of the size of ¹¹⁵In's C_Q at the most changed metal within 4 Å at charge +2, in MHz", "methods_and_checks": ["Plane-wave PAW DFT in VASP 6.6.1, with the potentials In_d, Ga_d_GW, Zn, O and H, at 450 eV, in a periodic amorphous cell of about 72 metal atoms, made self-consistent at the one k-point (¼, ¼, ¼). Each run begins with a rough one in PBEsol, which in a charged cell gives a BRMIX warning, as it starts from neutral atoms. Every run is a single point at a structure that r²SCAN relaxed in our DFT code, in a cell that a learned potential had quenched. A defect's structure is a minimum from a search about one site. It needn't be the lowest there, nor its charge the stable one. The cell has one defect for about 100 O, and a uniform background cancels any charge. Its O are matched to the perfect film's by the least movement, which also names any vacant site, and a distance from the defect is from the nearest of that site and its H. r²SCAN and LAK are meta-GGAs, and HSE06 is a screened hybrid. A quadrupole coupling, as NMR sees it, is C_Q = eQV_zz/h, where V_zz is the largest principal value in size of the electric field gradient at the nucleus, with the atoms at rest and no spin. η is that tensor's asymmetry, from 0 to 1, and near 1 the sign of C_Q means little. Q is 2.85783 for ²H, −25.58 for ¹⁷O, 772 for ¹¹⁵In, 107 for ⁷¹Ga and 122 for ⁶⁷Zn, in mb (Pyykkö, Mol. Phys. 116, 1328, 2018), the last good to 8%. The cores are frozen, so their polarisation is left out. The atoms described are any H, any hydroxyl's O, the nearest metal to any H on metal and, where electrons are trapped, the nearby metal or pair of metals whose spheres gain most s electrons in r²SCAN. Beside an H, those must also match the metals that hold the electrons in our DFT code. If that leaves no O or no metal, the most changed one is added, which is that within 4 Å whose 1s level the defect moves most, up or down. In, Ga and Zn count as bonded to O within 2.65, 2.35 and 2.5 Å, and to H within 2.45, 2.2 and 2.25, and H to O within 1.3. Against PySCF's r²SCAN with all electrons in 11 small molecules, the gradients at In, Ga and Zn were on average 10 to 12% too small with the usual potentials, and 2 to 4% with semicore ones, which free the next s and p shells. With either they were about 4% too small at O, and 3% too large at H. In four cells of amorphous InGaZnO₄, semicore potentials raised In's by 10%, Ga's by 9% and Zn's by 4%. No value here is corrected for that. In five defects' cells with the usual potentials, a cutoff of 600 eV or four k-points moved an element's in r²SCAN by under 1% on average. No larger cell was tried, and no second code has repeated a film. Against seven measured couplings of Zn, Ga and O in crystalline oxides and hydroxides, r²SCAN's median miss was 20%, which misses our bar of 15%, LAK's 20% and HSE06's 18%. r²SCAN's were 20 to 26% too small at three Ga, 43% at the one Zn, and up to 17% too large at three O. With semicore potentials, which we tried afterwards, its median miss was 18%. We found none at In or H, or in a film. Sites with no such form, which can be most of them, give no value. Two sites that lead to one form count once, and a quantity is over those that have it in all its methods. The methods share their atoms, so they can agree on a difference that is only the sample's scatter."], "members": [{"member": "In:Ga:Zn = 1:3:2, cooled at 10 K/ps", "note": "Over 6 values, with a standard error of about 43. In 1, the form lies over another that a wider search found at its site. In 1, the form leaves a lasting rearrangement of the film.", "r²SCAN": 209.0, "LAK": 205.0, "HSE06": 221.0}, {"member": "In:Ga:Zn = 1:3:6, cooled at 10 K/ps", "note": "Over 6 values, with a standard error of about 27. In 4, the form leaves a lasting rearrangement of the film.", "r²SCAN": 245.0, "LAK": 242.0, "HSE06": 261.0}], "agreement": {"margin": 61.0, "all methods": {"on_each_member's_sign": {"agree": 2, "disagree": 0}, "on_each_pair's_order": {"agree": 0, "disagree": 0, "too_close_to_tell": 1}}, "LAK against r²SCAN": {"on_each_member's_sign": {"agree": 2, "disagree": 0}, "on_each_pair's_order": {"agree": 0, "disagree": 0, "too_close_to_tell": 1}, "mean_difference": -3.5, "mean_absolute_difference_as_percent_of_the_mean_size": 1.5, "mean_absolute_difference_in_changes_between_members_as_percent_of_their_mean_size": null}, "HSE06 against r²SCAN": {"on_each_member's_sign": {"agree": 2, "disagree": 0}, "on_each_pair's_order": {"agree": 0, "disagree": 0, "too_close_to_tell": 1}, "mean_difference": 14.0, "mean_absolute_difference_as_percent_of_the_mean_size": 6.2, "mean_absolute_difference_in_changes_between_members_as_percent_of_their_mean_size": null}}}, {"quantity": "the mean over a film of the size of ¹⁷O's C_Q at the most changed O within 4 Å at charge +2, in MHz", "methods_and_checks": ["Plane-wave PAW DFT in VASP 6.6.1, with the potentials In_d, Ga_d_GW, Zn, O and H, at 450 eV, in a periodic amorphous cell of about 72 metal atoms, made self-consistent at the one k-point (¼, ¼, ¼). Each run begins with a rough one in PBEsol, which in a charged cell gives a BRMIX warning, as it starts from neutral atoms. Every run is a single point at a structure that r²SCAN relaxed in our DFT code, in a cell that a learned potential had quenched. A defect's structure is a minimum from a search about one site. It needn't be the lowest there, nor its charge the stable one. The cell has one defect for about 100 O, and a uniform background cancels any charge. Its O are matched to the perfect film's by the least movement, which also names any vacant site, and a distance from the defect is from the nearest of that site and its H. r²SCAN and LAK are meta-GGAs, and HSE06 is a screened hybrid. A quadrupole coupling, as NMR sees it, is C_Q = eQV_zz/h, where V_zz is the largest principal value in size of the electric field gradient at the nucleus, with the atoms at rest and no spin. η is that tensor's asymmetry, from 0 to 1, and near 1 the sign of C_Q means little. Q is 2.85783 for ²H, −25.58 for ¹⁷O, 772 for ¹¹⁵In, 107 for ⁷¹Ga and 122 for ⁶⁷Zn, in mb (Pyykkö, Mol. Phys. 116, 1328, 2018), the last good to 8%. The cores are frozen, so their polarisation is left out. The atoms described are any H, any hydroxyl's O, the nearest metal to any H on metal and, where electrons are trapped, the nearby metal or pair of metals whose spheres gain most s electrons in r²SCAN. Beside an H, those must also match the metals that hold the electrons in our DFT code. If that leaves no O or no metal, the most changed one is added, which is that within 4 Å whose 1s level the defect moves most, up or down. In, Ga and Zn count as bonded to O within 2.65, 2.35 and 2.5 Å, and to H within 2.45, 2.2 and 2.25, and H to O within 1.3. Against PySCF's r²SCAN with all electrons in 11 small molecules, the gradients at In, Ga and Zn were on average 10 to 12% too small with the usual potentials, and 2 to 4% with semicore ones, which free the next s and p shells. With either they were about 4% too small at O, and 3% too large at H. In four cells of amorphous InGaZnO₄, semicore potentials raised In's by 10%, Ga's by 9% and Zn's by 4%. No value here is corrected for that. In five defects' cells with the usual potentials, a cutoff of 600 eV or four k-points moved an element's in r²SCAN by under 1% on average. No larger cell was tried, and no second code has repeated a film. Against seven measured couplings of Zn, Ga and O in crystalline oxides and hydroxides, r²SCAN's median miss was 20%, which misses our bar of 15%, LAK's 20% and HSE06's 18%. r²SCAN's were 20 to 26% too small at three Ga, 43% at the one Zn, and up to 17% too large at three O. With semicore potentials, which we tried afterwards, its median miss was 18%. We found none at In or H, or in a film. Sites with no such form, which can be most of them, give no value. Two sites that lead to one form count once, and a quantity is over those that have it in all its methods. The methods share their atoms, so they can agree on a difference that is only the sample's scatter."], "members": [{"member": "In:Ga:Zn = 1:3:2, cooled at 10 K/ps", "note": "Over 33 values, with a standard error of about 0.23. In 11, the form leaves a lasting rearrangement of the film. In 5, the form lies over another that a wider search found at its site.", "r²SCAN": 4.31, "LAK": 4.07, "HSE06": 4.46}, {"member": "In:Ga:Zn = 1:3:6, cooled at 10 K/ps", "note": "Over 37 values, with a standard error of about 0.21. In 10, the form lies over another that a wider search found at its site. In 20, the form leaves a lasting rearrangement of the film. In 1, the form relaxes to another structure in HSE06.", "r²SCAN": 3.5, "LAK": 3.31, "HSE06": 3.63}], "agreement": {"margin": 0.33, "all methods": {"on_each_member's_sign": {"agree": 2, "disagree": 0}, "on_each_pair's_order": {"agree": 1, "disagree": 0}}, "LAK against r²SCAN": {"on_each_member's_sign": {"agree": 2, "disagree": 0}, "on_each_pair's_order": {"agree": 1, "disagree": 0}, "mean_difference": -0.215, "mean_absolute_difference_as_percent_of_the_mean_size": 5.5, "mean_absolute_difference_in_changes_between_members_as_percent_of_their_mean_size": 6.2}, "HSE06 against r²SCAN": {"on_each_member's_sign": {"agree": 2, "disagree": 0}, "on_each_pair's_order": {"agree": 1, "disagree": 0}, "mean_difference": 0.14, "mean_absolute_difference_as_percent_of_the_mean_size": 3.6, "mean_absolute_difference_in_changes_between_members_as_percent_of_their_mean_size": 2.5}}}, {"quantity": "the mean over a film of the size of ¹⁷O's C_Q at the most changed O within 4 Å at charge 0, in MHz", "methods_and_checks": ["Plane-wave PAW DFT in VASP 6.6.1, with the potentials In_d, Ga_d_GW, Zn, O and H, at 450 eV, in a periodic amorphous cell of about 72 metal atoms, made self-consistent at the one k-point (¼, ¼, ¼). Each run begins with a rough one in PBEsol, which in a charged cell gives a BRMIX warning, as it starts from neutral atoms. Every run is a single point at a structure that r²SCAN relaxed in our DFT code, in a cell that a learned potential had quenched. A defect's structure is a minimum from a search about one site. It needn't be the lowest there, nor its charge the stable one. The cell has one defect for about 100 O, and a uniform background cancels any charge. Its O are matched to the perfect film's by the least movement, which also names any vacant site, and a distance from the defect is from the nearest of that site and its H. r²SCAN and LAK are meta-GGAs, and HSE06 is a screened hybrid. A quadrupole coupling, as NMR sees it, is C_Q = eQV_zz/h, where V_zz is the largest principal value in size of the electric field gradient at the nucleus, with the atoms at rest and no spin. η is that tensor's asymmetry, from 0 to 1, and near 1 the sign of C_Q means little. Q is 2.85783 for ²H, −25.58 for ¹⁷O, 772 for ¹¹⁵In, 107 for ⁷¹Ga and 122 for ⁶⁷Zn, in mb (Pyykkö, Mol. Phys. 116, 1328, 2018), the last good to 8%. The cores are frozen, so their polarisation is left out. The atoms described are any H, any hydroxyl's O, the nearest metal to any H on metal and, where electrons are trapped, the nearby metal or pair of metals whose spheres gain most s electrons in r²SCAN. Beside an H, those must also match the metals that hold the electrons in our DFT code. If that leaves no O or no metal, the most changed one is added, which is that within 4 Å whose 1s level the defect moves most, up or down. In, Ga and Zn count as bonded to O within 2.65, 2.35 and 2.5 Å, and to H within 2.45, 2.2 and 2.25, and H to O within 1.3. Against PySCF's r²SCAN with all electrons in 11 small molecules, the gradients at In, Ga and Zn were on average 10 to 12% too small with the usual potentials, and 2 to 4% with semicore ones, which free the next s and p shells. With either they were about 4% too small at O, and 3% too large at H. In four cells of amorphous InGaZnO₄, semicore potentials raised In's by 10%, Ga's by 9% and Zn's by 4%. No value here is corrected for that. In five defects' cells with the usual potentials, a cutoff of 600 eV or four k-points moved an element's in r²SCAN by under 1% on average. No larger cell was tried, and no second code has repeated a film. Against seven measured couplings of Zn, Ga and O in crystalline oxides and hydroxides, r²SCAN's median miss was 20%, which misses our bar of 15%, LAK's 20% and HSE06's 18%. r²SCAN's were 20 to 26% too small at three Ga, 43% at the one Zn, and up to 17% too large at three O. With semicore potentials, which we tried afterwards, its median miss was 18%. We found none at In or H, or in a film. Sites with no such form, which can be most of them, give no value. Two sites that lead to one form count once, and a quantity is over those that have it in all its methods. The methods share their atoms, so they can agree on a difference that is only the sample's scatter."], "members": [{"member": "In:Ga:Zn = 1:3:2, cooled at 10 K/ps", "note": "Over 32 values, with a standard error of about 0.23. In 1, the form lies over another that a wider search found at its site. In 2, the form leaves a lasting rearrangement of the film.", "r²SCAN": 4.22, "LAK": 3.96, "HSE06": 4.36}, {"member": "In:Ga:Zn = 1:3:6, cooled at 10 K/ps", "note": "Over 33 values, with a standard error of about 0.23. In 4, the form leaves a lasting rearrangement of the film. In 1, the form lies over another that a wider search found at its site. In 3, the form is shallow in r²SCAN, and may ionise in a larger cell.", "r²SCAN": 3.43, "LAK": 3.23, "HSE06": 3.56}], "agreement": {"margin": 0.33, "all methods": {"on_each_member's_sign": {"agree": 2, "disagree": 0}, "on_each_pair's_order": {"agree": 1, "disagree": 0}}, "LAK against r²SCAN": {"on_each_member's_sign": {"agree": 2, "disagree": 0}, "on_each_pair's_order": {"agree": 1, "disagree": 0}, "mean_difference": -0.23, "mean_absolute_difference_as_percent_of_the_mean_size": 6.0, "mean_absolute_difference_in_changes_between_members_as_percent_of_their_mean_size": 7.6}, "HSE06 against r²SCAN": {"on_each_member's_sign": {"agree": 2, "disagree": 0}, "on_each_pair's_order": {"agree": 1, "disagree": 0}, "mean_difference": 0.135, "mean_absolute_difference_as_percent_of_the_mean_size": 3.5, "mean_absolute_difference_in_changes_between_members_as_percent_of_their_mean_size": 1.3}}}, {"quantity": "the mean over a film of the size of ⁶⁷Zn's C_Q at a metal with a share of the trapped electrons at charge 0, in MHz", "methods_and_checks": ["Plane-wave PAW DFT in VASP 6.6.1, with the potentials In_d, Ga_d_GW, Zn, O and H, at 450 eV, in a periodic amorphous cell of about 72 metal atoms, made self-consistent at the one k-point (¼, ¼, ¼). Each run begins with a rough one in PBEsol, which in a charged cell gives a BRMIX warning, as it starts from neutral atoms. Every run is a single point at a structure that r²SCAN relaxed in our DFT code, in a cell that a learned potential had quenched. A defect's structure is a minimum from a search about one site. It needn't be the lowest there, nor its charge the stable one. The cell has one defect for about 100 O, and a uniform background cancels any charge. Its O are matched to the perfect film's by the least movement, which also names any vacant site, and a distance from the defect is from the nearest of that site and its H. r²SCAN and LAK are meta-GGAs, and HSE06 is a screened hybrid. A quadrupole coupling, as NMR sees it, is C_Q = eQV_zz/h, where V_zz is the largest principal value in size of the electric field gradient at the nucleus, with the atoms at rest and no spin. η is that tensor's asymmetry, from 0 to 1, and near 1 the sign of C_Q means little. Q is 2.85783 for ²H, −25.58 for ¹⁷O, 772 for ¹¹⁵In, 107 for ⁷¹Ga and 122 for ⁶⁷Zn, in mb (Pyykkö, Mol. Phys. 116, 1328, 2018), the last good to 8%. The cores are frozen, so their polarisation is left out. The atoms described are any H, any hydroxyl's O, the nearest metal to any H on metal and, where electrons are trapped, the nearby metal or pair of metals whose spheres gain most s electrons in r²SCAN. Beside an H, those must also match the metals that hold the electrons in our DFT code. If that leaves no O or no metal, the most changed one is added, which is that within 4 Å whose 1s level the defect moves most, up or down. In, Ga and Zn count as bonded to O within 2.65, 2.35 and 2.5 Å, and to H within 2.45, 2.2 and 2.25, and H to O within 1.3. Against PySCF's r²SCAN with all electrons in 11 small molecules, the gradients at In, Ga and Zn were on average 10 to 12% too small with the usual potentials, and 2 to 4% with semicore ones, which free the next s and p shells. With either they were about 4% too small at O, and 3% too large at H. In four cells of amorphous InGaZnO₄, semicore potentials raised In's by 10%, Ga's by 9% and Zn's by 4%. No value here is corrected for that. In five defects' cells with the usual potentials, a cutoff of 600 eV or four k-points moved an element's in r²SCAN by under 1% on average. No larger cell was tried, and no second code has repeated a film. Against seven measured couplings of Zn, Ga and O in crystalline oxides and hydroxides, r²SCAN's median miss was 20%, which misses our bar of 15%, LAK's 20% and HSE06's 18%. r²SCAN's were 20 to 26% too small at three Ga, 43% at the one Zn, and up to 17% too large at three O. With semicore potentials, which we tried afterwards, its median miss was 18%. We found none at In or H, or in a film. Sites with no such form, which can be most of them, give no value. Two sites that lead to one form count once, and a quantity is over those that have it in all its methods. The methods share their atoms, so they can agree on a difference that is only the sample's scatter."], "members": [{"member": "In:Ga:Zn = 1:3:2, cooled at 10 K/ps", "note": "Over 7 values, with a standard error of about 3.0. In 2, the form leaves a lasting rearrangement of the film.", "r²SCAN": 21.5, "LAK": 22.2, "HSE06": 22.5}, {"member": "In:Ga:Zn = 1:3:6, cooled at 10 K/ps", "note": "Over 23 values, with a standard error of about 1.8. In 4, the form leaves a lasting rearrangement of the film. In 2, the form is shallow in r²SCAN, and may ionise in a larger cell.", "r²SCAN": 19.9, "LAK": 20.6, "HSE06": 20.8}], "agreement": {"margin": 4.2, "all methods": {"on_each_member's_sign": {"agree": 2, "disagree": 0}, "on_each_pair's_order": {"agree": 0, "disagree": 0, "too_close_to_tell": 1}}, "LAK against r²SCAN": {"on_each_member's_sign": {"agree": 2, "disagree": 0}, "on_each_pair's_order": {"agree": 0, "disagree": 0, "too_close_to_tell": 1}, "mean_difference": 0.7, "mean_absolute_difference_as_percent_of_the_mean_size": 3.4, "mean_absolute_difference_in_changes_between_members_as_percent_of_their_mean_size": null}, "HSE06 against r²SCAN": {"on_each_member's_sign": {"agree": 2, "disagree": 0}, "on_each_pair's_order": {"agree": 0, "disagree": 0, "too_close_to_tell": 1}, "mean_difference": 0.95, "mean_absolute_difference_as_percent_of_the_mean_size": 4.6, "mean_absolute_difference_in_changes_between_members_as_percent_of_their_mean_size": null}}}, {"quantity": "the mean over a film of the size of ⁶⁷Zn's C_Q at the most changed metal within 4 Å at charge +2, in MHz", "methods_and_checks": ["Plane-wave PAW DFT in VASP 6.6.1, with the potentials In_d, Ga_d_GW, Zn, O and H, at 450 eV, in a periodic amorphous cell of about 72 metal atoms, made self-consistent at the one k-point (¼, ¼, ¼). Each run begins with a rough one in PBEsol, which in a charged cell gives a BRMIX warning, as it starts from neutral atoms. Every run is a single point at a structure that r²SCAN relaxed in our DFT code, in a cell that a learned potential had quenched. A defect's structure is a minimum from a search about one site. It needn't be the lowest there, nor its charge the stable one. The cell has one defect for about 100 O, and a uniform background cancels any charge. Its O are matched to the perfect film's by the least movement, which also names any vacant site, and a distance from the defect is from the nearest of that site and its H. r²SCAN and LAK are meta-GGAs, and HSE06 is a screened hybrid. A quadrupole coupling, as NMR sees it, is C_Q = eQV_zz/h, where V_zz is the largest principal value in size of the electric field gradient at the nucleus, with the atoms at rest and no spin. η is that tensor's asymmetry, from 0 to 1, and near 1 the sign of C_Q means little. Q is 2.85783 for ²H, −25.58 for ¹⁷O, 772 for ¹¹⁵In, 107 for ⁷¹Ga and 122 for ⁶⁷Zn, in mb (Pyykkö, Mol. Phys. 116, 1328, 2018), the last good to 8%. The cores are frozen, so their polarisation is left out. The atoms described are any H, any hydroxyl's O, the nearest metal to any H on metal and, where electrons are trapped, the nearby metal or pair of metals whose spheres gain most s electrons in r²SCAN. Beside an H, those must also match the metals that hold the electrons in our DFT code. If that leaves no O or no metal, the most changed one is added, which is that within 4 Å whose 1s level the defect moves most, up or down. In, Ga and Zn count as bonded to O within 2.65, 2.35 and 2.5 Å, and to H within 2.45, 2.2 and 2.25, and H to O within 1.3. Against PySCF's r²SCAN with all electrons in 11 small molecules, the gradients at In, Ga and Zn were on average 10 to 12% too small with the usual potentials, and 2 to 4% with semicore ones, which free the next s and p shells. With either they were about 4% too small at O, and 3% too large at H. In four cells of amorphous InGaZnO₄, semicore potentials raised In's by 10%, Ga's by 9% and Zn's by 4%. No value here is corrected for that. In five defects' cells with the usual potentials, a cutoff of 600 eV or four k-points moved an element's in r²SCAN by under 1% on average. No larger cell was tried, and no second code has repeated a film. Against seven measured couplings of Zn, Ga and O in crystalline oxides and hydroxides, r²SCAN's median miss was 20%, which misses our bar of 15%, LAK's 20% and HSE06's 18%. r²SCAN's were 20 to 26% too small at three Ga, 43% at the one Zn, and up to 17% too large at three O. With semicore potentials, which we tried afterwards, its median miss was 18%. We found none at In or H, or in a film. Sites with no such form, which can be most of them, give no value. Two sites that lead to one form count once, and a quantity is over those that have it in all its methods. The methods share their atoms, so they can agree on a difference that is only the sample's scatter."], "members": [{"member": "In:Ga:Zn = 1:3:2, cooled at 10 K/ps", "note": "Over 13 values, with a standard error of about 4.4. In 5, the form leaves a lasting rearrangement of the film. In 2, the form lies over another that a wider search found at its site.", "r²SCAN": 36.9, "LAK": 37.5, "HSE06": 37.5}, {"member": "In:Ga:Zn = 1:3:6, cooled at 10 K/ps", "note": "Over 24 values, with a standard error of about 3.0. In 12, the form leaves a lasting rearrangement of the film. In 7, the form lies over another that a wider search found at its site. In 1, the form relaxes to another structure in HSE06."}]}, {"quantity": "the mean over a film of the size of ⁷¹Ga's C_Q at a metal with a share of the trapped electrons at charge 0, in MHz", "methods_and_checks": ["Plane-wave PAW DFT in VASP 6.6.1, with the potentials In_d, Ga_d_GW, Zn, O and H, at 450 eV, in a periodic amorphous cell of about 72 metal atoms, made self-consistent at the one k-point (¼, ¼, ¼). Each run begins with a rough one in PBEsol, which in a charged cell gives a BRMIX warning, as it starts from neutral atoms. Every run is a single point at a structure that r²SCAN relaxed in our DFT code, in a cell that a learned potential had quenched. A defect's structure is a minimum from a search about one site. It needn't be the lowest there, nor its charge the stable one. The cell has one defect for about 100 O, and a uniform background cancels any charge. Its O are matched to the perfect film's by the least movement, which also names any vacant site, and a distance from the defect is from the nearest of that site and its H. r²SCAN and LAK are meta-GGAs, and HSE06 is a screened hybrid. A quadrupole coupling, as NMR sees it, is C_Q = eQV_zz/h, where V_zz is the largest principal value in size of the electric field gradient at the nucleus, with the atoms at rest and no spin. η is that tensor's asymmetry, from 0 to 1, and near 1 the sign of C_Q means little. Q is 2.85783 for ²H, −25.58 for ¹⁷O, 772 for ¹¹⁵In, 107 for ⁷¹Ga and 122 for ⁶⁷Zn, in mb (Pyykkö, Mol. Phys. 116, 1328, 2018), the last good to 8%. The cores are frozen, so their polarisation is left out. The atoms described are any H, any hydroxyl's O, the nearest metal to any H on metal and, where electrons are trapped, the nearby metal or pair of metals whose spheres gain most s electrons in r²SCAN. Beside an H, those must also match the metals that hold the electrons in our DFT code. If that leaves no O or no metal, the most changed one is added, which is that within 4 Å whose 1s level the defect moves most, up or down. In, Ga and Zn count as bonded to O within 2.65, 2.35 and 2.5 Å, and to H within 2.45, 2.2 and 2.25, and H to O within 1.3. Against PySCF's r²SCAN with all electrons in 11 small molecules, the gradients at In, Ga and Zn were on average 10 to 12% too small with the usual potentials, and 2 to 4% with semicore ones, which free the next s and p shells. With either they were about 4% too small at O, and 3% too large at H. In four cells of amorphous InGaZnO₄, semicore potentials raised In's by 10%, Ga's by 9% and Zn's by 4%. No value here is corrected for that. In five defects' cells with the usual potentials, a cutoff of 600 eV or four k-points moved an element's in r²SCAN by under 1% on average. No larger cell was tried, and no second code has repeated a film. Against seven measured couplings of Zn, Ga and O in crystalline oxides and hydroxides, r²SCAN's median miss was 20%, which misses our bar of 15%, LAK's 20% and HSE06's 18%. r²SCAN's were 20 to 26% too small at three Ga, 43% at the one Zn, and up to 17% too large at three O. With semicore potentials, which we tried afterwards, its median miss was 18%. We found none at In or H, or in a film. Sites with no such form, which can be most of them, give no value. Two sites that lead to one form count once, and a quantity is over those that have it in all its methods. The methods share their atoms, so they can agree on a difference that is only the sample's scatter."], "members": [{"member": "In:Ga:Zn = 1:3:2, cooled at 10 K/ps", "note": "Over 35 values, with a standard error of about 1.1. In 1, the form lies over another that a wider search found at its site. In 1, the form leaves a lasting rearrangement of the film.", "r²SCAN": 18.6, "LAK": 19.5, "HSE06": 19.5}, {"member": "In:Ga:Zn = 1:3:6, cooled at 10 K/ps", "note": "Over 29 values, with a standard error of about 1.2. In 4, the form leaves a lasting rearrangement of the film. In 2, the form lies over another that a wider search found at its site.", "r²SCAN": 18.5, "LAK": 19.3, "HSE06": 19.4}], "agreement": {"margin": 1.7, "all methods": {"on_each_member's_sign": {"agree": 2, "disagree": 0}, "on_each_pair's_order": {"agree": 0, "disagree": 0, "too_close_to_tell": 1}}, "LAK against r²SCAN": {"on_each_member's_sign": {"agree": 2, "disagree": 0}, "on_each_pair's_order": {"agree": 0, "disagree": 0, "too_close_to_tell": 1}, "mean_difference": 0.85, "mean_absolute_difference_as_percent_of_the_mean_size": 4.6, "mean_absolute_difference_in_changes_between_members_as_percent_of_their_mean_size": null}, "HSE06 against r²SCAN": {"on_each_member's_sign": {"agree": 2, "disagree": 0}, "on_each_pair's_order": {"agree": 0, "disagree": 0, "too_close_to_tell": 1}, "mean_difference": 0.9, "mean_absolute_difference_as_percent_of_the_mean_size": 4.9, "mean_absolute_difference_in_changes_between_members_as_percent_of_their_mean_size": null}}}, {"quantity": "the mean over a film of the size of ⁷¹Ga's C_Q at the most changed metal within 4 Å at charge +2, in MHz", "methods_and_checks": ["Plane-wave PAW DFT in VASP 6.6.1, with the potentials In_d, Ga_d_GW, Zn, O and H, at 450 eV, in a periodic amorphous cell of about 72 metal atoms, made self-consistent at the one k-point (¼, ¼, ¼). Each run begins with a rough one in PBEsol, which in a charged cell gives a BRMIX warning, as it starts from neutral atoms. Every run is a single point at a structure that r²SCAN relaxed in our DFT code, in a cell that a learned potential had quenched. A defect's structure is a minimum from a search about one site. It needn't be the lowest there, nor its charge the stable one. The cell has one defect for about 100 O, and a uniform background cancels any charge. Its O are matched to the perfect film's by the least movement, which also names any vacant site, and a distance from the defect is from the nearest of that site and its H. r²SCAN and LAK are meta-GGAs, and HSE06 is a screened hybrid. A quadrupole coupling, as NMR sees it, is C_Q = eQV_zz/h, where V_zz is the largest principal value in size of the electric field gradient at the nucleus, with the atoms at rest and no spin. η is that tensor's asymmetry, from 0 to 1, and near 1 the sign of C_Q means little. Q is 2.85783 for ²H, −25.58 for ¹⁷O, 772 for ¹¹⁵In, 107 for ⁷¹Ga and 122 for ⁶⁷Zn, in mb (Pyykkö, Mol. Phys. 116, 1328, 2018), the last good to 8%. The cores are frozen, so their polarisation is left out. The atoms described are any H, any hydroxyl's O, the nearest metal to any H on metal and, where electrons are trapped, the nearby metal or pair of metals whose spheres gain most s electrons in r²SCAN. Beside an H, those must also match the metals that hold the electrons in our DFT code. If that leaves no O or no metal, the most changed one is added, which is that within 4 Å whose 1s level the defect moves most, up or down. In, Ga and Zn count as bonded to O within 2.65, 2.35 and 2.5 Å, and to H within 2.45, 2.2 and 2.25, and H to O within 1.3. Against PySCF's r²SCAN with all electrons in 11 small molecules, the gradients at In, Ga and Zn were on average 10 to 12% too small with the usual potentials, and 2 to 4% with semicore ones, which free the next s and p shells. With either they were about 4% too small at O, and 3% too large at H. In four cells of amorphous InGaZnO₄, semicore potentials raised In's by 10%, Ga's by 9% and Zn's by 4%. No value here is corrected for that. In five defects' cells with the usual potentials, a cutoff of 600 eV or four k-points moved an element's in r²SCAN by under 1% on average. No larger cell was tried, and no second code has repeated a film. Against seven measured couplings of Zn, Ga and O in crystalline oxides and hydroxides, r²SCAN's median miss was 20%, which misses our bar of 15%, LAK's 20% and HSE06's 18%. r²SCAN's were 20 to 26% too small at three Ga, 43% at the one Zn, and up to 17% too large at three O. With semicore potentials, which we tried afterwards, its median miss was 18%. We found none at In or H, or in a film. Sites with no such form, which can be most of them, give no value. Two sites that lead to one form count once, and a quantity is over those that have it in all its methods. The methods share their atoms, so they can agree on a difference that is only the sample's scatter."], "members": [{"member": "In:Ga:Zn = 1:3:2, cooled at 10 K/ps", "note": "Over 14 values, with a standard error of about 4.1. In 5, the form leaves a lasting rearrangement of the film. In 2, the form lies over another that a wider search found at its site."}, {"member": "In:Ga:Zn = 1:3:6, cooled at 10 K/ps", "note": "Over 7 values, with a standard error of about 6.6. In 3, the form lies over another that a wider search found at its site. In 4, the form leaves a lasting rearrangement of the film."}]}]}